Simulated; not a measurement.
{"formula": "AgCrI4", "space_group": "C2/m", "property": "relaxed structure and formation energy", "method": {"name": "r²SCAN+U+rVV10 (U = 1 eV on Cr)", "program": "our DFT code", "known_error": "On oxides and halides with a U in our tests, it missed measured formation enthalpies by 0.03 eV per atom and volumes by 2% on average. Its competing phases and elements may have used any of our builds. Put on one zero, their energies agreed within 0.13 meV per atom in nine of ten, but about one magnetic run in fifty ended in another state."}, "notes": ["A learned potential took the relaxation's first steps, and DFT finished it. No distortion of lower symmetry was looked for, except any that an order of spins or orbitals brings, so the crystal may be unstable against one.", "The values with spin–orbit coupling rest on a further run, with no atom moved and the spins started along c. All the others leave it out. In our tests on six compounds, our DFT code and VASP differed by 0.01 eV per atom on average in the coupling's effect on the formation energy.", "The hull is built from a list of measured and predicted phases of these elements, in the same method. Most of those were relaxed by a learned potential and then loosely by DFT, which in a few left the potential's cell as it was.", "The energies of the metals with a U, and of O₂, F₂ and Cl₂, each have a shift that is fitted to measured formation enthalpies.", "A label such as I1 counts that element's sites, in the structure's order.", "The formation energy is relative to fcc Ag, Cr's fitted energy and solid I₂.", "Our list of phases has no other structure of this formula, so none was compared.", "r²SCAN+U+rVV10 can choose the wrong magnetic order, or give one to a crystal that really has none."], "caution": "Some of these results are doubtful; see the notes after them.", "structure": {"cell": {"a": 13.239, "b": 4.063, "c": 7.357, "beta": 100.42}, "sites": [["Ag", "2a", 0, 0, 0], ["Cr", "2d", 0, 0.5, 0.5], ["I", "4i", 0.1214, 0, 0.3949], ["I", "4i", 0.3754, 0, 0.1551]], "relaxed_in": "r²SCAN+U+rVV10 (U = 1 eV on Cr)", "before_relaxation": {"source": "a calculated one from the Alexandria database", "space_group": "C2/m", "cell": {"a": 14.025, "b": 4.085, "c": 7.631, "beta": 96.55}, "sites": [["Ag", "2a", 0, 0, 0], ["Cr", "2d", 0, 0.5, 0.5], ["I", "4i", 0.1149, 0, 0.3928], ["I", "4i", 0.3906, 0, 0.1771]]}}, "values": {"formation_energy_eV_per_atom": -0.424, "energy_above_hull_meV_per_atom": 43, "band_gap_eV": 0.0, "states_at_fermi_level_per_eV_per_atom": 0.14, "unenhanced_sommerfeld_coefficient_mJ_per_K2_per_mol_of_atoms": 0.34, "density_g_per_cm3": 5.7, "volume_Å3_per_atom": 32.43, "magnetic_order": "ferromagnetic", "kind_of_order_is_decided_in_this_method": false, "net_moment_μB_per_formula_unit": 3.0, "formation_energy_with_spin_orbit_eV_per_atom": -0.412, "band_gap_with_spin_orbit_eV": 0.0, "states_at_fermi_level_with_spin_orbit_per_eV_per_atom": 0.14, "dimensions_of_bonding": 2, "is_polar": false, "nearest_neighbours_Å": {"Cr–I": 2.77, "Ag–I": 2.97}, "neighbours": {"Ag": "6 I (4 at 2.97 and 2 at 3.06 Å) [AgI₆ octahedron, angles 82 to 98°]", "Cr": "6 I (2 at 2.77 and 4 at 2.79 Å) [CrI₆ octahedron, angles 86 to 94°]", "I1": "2 Cr at 2.79 Å and 1 Ag at 3.06 Å", "I2": "1 Cr at 2.77 Å and 2 Ag at 2.97 Å"}, "lowest_mixture_of_other_formulas": [{"formula": "CrI3", "space_group": "P3_112", "share_of_atoms": 0.667, "formation_energy_eV_per_atom": -0.566, "structure_is_from": "the Materials Project"}, {"formula": "AgI", "space_group": "P6_3mc", "share_of_atoms": 0.333, "formation_energy_eV_per_atom": -0.269, "structure_is_from": "the Materials Project"}], "energy_above_that_mixture_meV_per_atom": 43}, "notes_on_the_results": {"notes": ["The states at the Fermi level are averaged over about 0.1 eV. Its bands overlap so little that this average may be what gives it most of them, so they and the Sommerfeld coefficient are only rough.", "Through its 6 I, Ag shares edges with 2 Ag and 4 Cr. Through its 6 I, Cr shares edges with 4 Ag and 2 Cr.", "The strongest bonds, judged by their lengths, form layers, and the shortest contact between those is I–I at 4.03 Å.", "The magnetic order is undecided, since the lowest states are too close to rank with confidence.", "Occupations of the d shells' natural orbitals, out of 1 for each spin, with U = 1 eV on Cr: Cr, majority 0.99 × 3, 0.55, 0.54 and minority 0.23, 0.21, 0.06 × 2, 0.04.", "The electrons with a U may settle in several states, and this is the lowest that a search found in this cell.", "It has no gap, as the valence and conduction bands overlap, by at least 0.03 eV.", "With spin–orbit coupling it has no gap, as the valence and conduction bands, of both spins together, overlap by at least 0.04 eV. Without it there is none, as they overlap by at least 0.03 eV. The two overlaps come from different k-points, so a change in them needn't all be the coupling's.", "The crystal comes out as a metal with its U, which suits insulators: a U favours moments, and an order of charges or orbitals that would open a gap can be missed."]}, "run_times": {"relaxation_and_ground_state": ["The learned potential PET-OMat, first guess at the structure, which DFT may not use (6 atoms): 7 s on 4 vCPUs (Intel Xeon).", "Our DFT code, r²SCAN+U+rVV10 single point, 17 runs (6 atoms, spin-polarised): from 7 s (30 k-points, light settings) to 80 s (128 k-points, light settings) on 4 vCPUs (Intel Xeon), summing to 7.8 min.", "Our DFT code, r²SCAN+U+rVV10 single point, 13 runs (spin-polarised, light settings): from 7 s (12 atoms, 64 k-points) to 2.6 min (24 atoms, 40 k-points) on 16 vCPUs, summing to 7.0 min.", "Our DFT code, r²SCAN+U+rVV10 search for the lowest filling of the orbitals, 2 runs (6 atoms, spin-polarised, light settings): 19 s (12 k-points) and 20 s (16 k-points) on 4 vCPUs (Intel Xeon).", "Our DFT code, r²SCAN+U+rVV10 relaxation, 7 runs (spin-polarised): from 8 s (6 atoms, 200 k-points, 2 steps) to 3.7 min (24 atoms, 144 k-points, 4 steps) on 16 vCPUs, summing to 8.6 min.", "Our DFT code, r²SCAN+U+rVV10 single point with band energies, 3 runs (6 atoms, 576 k-points, spin-polarised): from 28 s (bands at 20 k-points) to 37 s (bands at 282 k-points) on 16 vCPUs (Intel Xeon), summing to 1.7 min.", "Our DFT code, r²SCAN+U+rVV10 single point with density of states (6 atoms, 108 k-points, 864-point k-mesh for the density of states, spin-polarised): 24 s on 16 vCPUs (Intel Xeon).", "Our DFT code, r²SCAN+U+rVV10+SOC single point with density of states (6 atoms, 108 k-points, 864-point k-mesh for the density of states): 4.5 min on 16 vCPUs (Intel Xeon).", "Our DFT code, r²SCAN+U+rVV10+SOC single point with band energies (6 atoms, 108 k-points, bands at 16 k-points): 24 s on 16 vCPUs (Intel Xeon).", "Together these used 6.6 vCPU-hours."]}}